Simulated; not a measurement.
{"formula": "YScO3", "space_group": "Ibca", "property": "point defect", "of": {"defect": "Y on Sc's site", "site": ["Sc", "8c", 0.4626, 0, 0.25]}, "method": {"name": "HSE06 supercell at one k-point, with the atoms relaxed from where r²SCAN left them after a search in PBEsol, and corrected for its size, with r²SCAN's changes of energy in a larger supercell of 160 atoms", "program": "VASP 6.6.1, with our DFT code for the band gap and the permittivities, and pydefect 0.10.1 for the correction", "known_error": "This sort of defect wasn't checked systematically, but donors' levels deeper than 0.1 eV were 0.3 eV from measured ones on average, and anion vacancies' 0.5 eV; those tests had no larger supercell and no relaxation in the hybrid."}, "notes": ["An electron that might trap itself beside it wasn't sought. An element's sites are numbered in the order in which the structure lists them.", "The remaining notes are on the crystal's structure and ground state.", "The gap in r²SCAN is typically 20 to 30% too narrow, by our tests."], "caution": "Some of these results are doubtful; see the notes after them.", "structure": {"cell": {"a": 10.187, "b": 10.213, "c": 10.293}, "sites": [["Y", "8d", 0.25, 0.0322, 0], ["Y", "8e", 0, 0.25, 0.0361], ["Sc", "8b", 0.25, 0.25, 0.25], ["Sc", "8c", 0.4626, 0, 0.25], ["O", "16f", 0.1098, 0.1505, 0.8744], ["O", "16f", 0.1163, 0.1082, 0.1616], ["O", "16f", 0.1577, 0.1224, 0.6182]], "relaxed_in": "r²SCAN", "starting_structure": "an ordered model of a disordered alloy, made by putting other elements into a structure from the Materials Project or the Crystallography Open Database and relaxing it with the learned potential PET-OMat"}, "values": {"stable_charges": null, "transition_levels": null}, "ground_state": {"method": "r²SCAN", "program": "our DFT code", "energy_above_hull_meV_per_atom": 38, "magnetic_order": "none"}, "notes_on_the_results": {"notes": ["Charges from +2 to −2 were calculated, in a supercell of 80 atoms whose images lie 10.2 Å apart. There, at one mean-value k-point, away from Γ, VASP relaxed 55 defect structures with PBEsol, and then, with r²SCAN, the best at each charge that the defect held. A relaxation stops, often at its first step in the second functional, once it is predicted to gain under 4 meV more in the first or 8 meV in the second, and that gain is counted. One that runs out of steps may have up to 50 meV left. The size correction (after Kumagai and Oba) uses a static permittivity of 14.6 to 17.7 by axis. Each of two sites of Sc had its own search through the charges. The numbers here are for the site Sc2, on which the defect costs least in r²SCAN, to within 0.1 eV, in mid-gap.", "VASP then relaxed the perfect cell and five of the defect's structures in HSE06, on the same lattice. The perfect cell's atoms moved by up to 0.01 Å, which gained 0.01 eV, and the defect's structures were given the same moves beforehand. The valence-band top is the perfect cell's highest level, moved by r²SCAN's step from its k-point to the true top. The gap of 5.64 eV is HSE06's by our DFT code on r²SCAN's structure, plus the 0.02 eV by which relaxing widened it at the cell's k-point.", "With r²SCAN, VASP also relaxed the states that are stable or nearly so in a larger supercell, of 160 atoms whose images lie 14.4 Å apart, and corrected them likewise. That changed their energies by +0.03 eV at +2, +0.02 eV at +1, 0.00 eV at 0, −0.02 eV at −1 and +0.13 eV at −2. HSE06 wasn't run in that cell, and its energies at those charges are given the same changes. A still larger cell might move a level by up to as much again, either way.", "Its levels in HSE06 aren't settled, since the study in r²SCAN, with self-interaction taken out, traps a hole on it, and the hybrid binds it less than that study does, and by under 0.6 eV if at all, starting from a structure from that study.", "Counting from the valence-band top, the study from r²SCAN's energies, in HSE06's gap of 5.62 eV on r²SCAN's structure, has (+1/0) at 0.46 eV; (0/−1) at 5.18 eV; (−1/−2) at 5.40 eV. That study's energy at a charge of +1 isn't plain r²SCAN's, whose self-interaction tends to spread a carrier. The trapped hole's energy is taken from its orbital, as calculated in the same structure without that carrier. Not all of that study's levels are settled.", "These further numbers aren't settled. By HSE06's own states, at +2, +1, 0, −1 and −2, the metastable (+1/0) lies 0.22 eV above the valence-band top, (+2/0) lies 0.27 eV above the valence-band top, (0/−1) lies 0.35 eV below the conduction-band bottom and (−1/−2) lies 0.08 eV below the conduction-band bottom.", "The remaining notes are on the crystal's structure and ground state.", "Another structure of this formula, one from the Materials Project in space group Pnma, lies 23 meV per atom below the crystal."]}, "run_times": {"this_property": ["Our DFT code, r²SCAN single point (40 atoms, 3×3×3 k-mesh): 17 s on 4 vCPUs (AMD EPYC).", "Our DFT code, HSE06 single point with band energies (40 atoms, 16 k-points, bands at 5 k-points): 5.4 min on 16 vCPUs (Intel Xeon).", "Our DFT code, r²SCAN single point with band energies (40 atoms, 32 k-points, bands at 4 k-points): 28 s on 4 vCPUs (Intel Xeon 6975P-C).", "Our DFT code, r²SCAN DFPT Γ-point phonons, permittivity and Born charges with their ground state (40 atoms, 3×3×3 k-mesh, further k-points of its own for the field's response): 7 s on one H100 GPU.", "pydefect, finite-size charge corrections, 74 runs: 2 to 4 s each on 4 vCPUs (AMD EPYC), summing to 3.5 min.", "Its runs, timed or not, include those on the perfect crystal, and the semilocal search for the defect's structures."]}}